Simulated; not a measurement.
{"formula": "Li2CdMnF6", "space_group": "R3", "property": "magnetic ground state among collinear orders", "method": {"name": "r²SCAN+U (U = 1.7 eV on Mn)", "program": "dft", "known_error": "On oxides and halides with a U in our tests, it told rightly whether a magnet has a net moment or is an antiferromagnet in 158 of 184, missed measured ordered moments by 0.3 μB on average, and gave an order to 10 of 11 that really have none. Its competing phases and elements may have used any of our builds. Put on one zero, their energies agreed within 0.13 meV per atom in nine of ten, but about one magnetic run in fifty ended in another state."}, "notes": ["The moments are spins alone, and a site's is that within a sphere whose radius is about 0.4 of its atom's shortest bond.", "In our tests on five chlorides and bromides, the gap in r²SCAN with a U was up to 1.5 eV too narrow. We have tested no fluoride, whose gap may be several eV too narrow."], "caution": "Some of these results are doubtful; see the notes after them.", "structure": {"cell": {"a": 5.286, "c": 14.02}, "sites": [["Li", "3a", 0, 0, 0], ["Li", "3a", 0, 0, 0.497], ["Cd", "3a", 0, 0, 0.2147], ["Mn", "3a", 0, 0, 0.7098], ["F", "9b", 0.0108, 0.6402, 0.7667], ["F", "9b", 0.0165, 0.3948, 0.2696]], "relaxed_in": "r²SCAN+U (U = 1.7 eV on Mn)", "starting_structure": "a calculated one from the Alexandria database"}, "values": {"magnetic_order": "ferromagnetic", "kind_of_order_is_decided_in_this_method": false, "net_moment_μB_per_formula_unit": 5.0, "magnetisation_T": 0.52, "site_moments_μB": {"Mn": 4.24}, "list_of_orders": [{"order": "spins opposed in none of the Mn–Mn pairs at 5.29 Å and all at 5.58 Å", "energy_meV_per_magnetic_atom": -0.3}, {"order": "spins opposed in 2/3 of the Mn–Mn pairs at 5.29 Å and 2/3 at 5.58 Å", "energy_meV_per_magnetic_atom": -0.1}, {"order": "spins opposed in 2/3 of the Mn–Mn pairs at 5.29 Å and 1/3 at 5.58 Å", "energy_meV_per_magnetic_atom": 0.0}, {"order": "parallel spins", "energy_meV_per_magnetic_atom": 0}]}, "ground_state": {"method": "r²SCAN+U", "program": "dft", "energy_above_hull_meV_per_atom": 34}, "notes_on_the_results": {"notes": ["By their coarse meshes of k-points, the list's energies can be several meV off.", "The lowest orders that were compared lie within 1 meV per magnetic atom of each other, so in this method the crystal would order only below about 10 K, if at all, unless other pairs of spins couple more strongly.", "The magnetic order is undecided, since the lowest states are too close to rank with confidence. One of them has opposed spins and no net moment, and the values are for another.", "No state is clearly lower than this one, of those found from four collinear starts. The list's distances and energies, per Mn, are from rougher runs with fewer k-points, on the structure relaxed from parallel spins. With the full k-points, and relaxed only where that promised a gain, the best other state lies 0.3 meV per Mn lower. That is so slight that parallel spins are shown by convention. The gap depends on the order: in r²SCAN+U and on the same k-points, another state, with opposed spins and no net moment, has a gap that is 0.18 eV wider."]}}